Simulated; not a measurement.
{"formula": "Co6NiRh", "space_group": "P-6m2", "property": "magnetic ground state among collinear orders", "method": {"name": "r²SCAN", "program": "dft", "known_error": "On metals of V to Ni other than oxides and halides in our tests, it told rightly whether a magnet has a net moment or is an antiferromagnet in 82 of 96, made strong magnets' net moments 14% too large on average, and gave moments to 13 of 22 that have no magnetic order. Its competing phases and elements may have used any of our builds. Put on one zero, their energies agreed within 0.13 meV per atom in nine of ten, but about one magnetic run in fifty ended in another state."}, "notes": ["The moments are spins alone, and a site's is that within a sphere whose radius is about 0.4 of its atom's shortest bond.", "A label such as Co1 counts that element's sites, in the structure's order.", "Moments that are too large can reverse the polarisation's sign, as they do in iron.", "r²SCAN puts the magnetic metals Cr, Fe and Co too low in energy beside many of their compounds, so one that has been made can seem unstable, most of all where that element is among its competing phases.", "In our tests r²SCAN made most magnetic metals' net moments too large, a few by over half. A weak moment can be several times too large, and even a large one may not be real."], "caution": "Some of these results are doubtful; see the notes after them.", "structure": {"cell": {"a": 5.049, "c": 4.042}, "sites": [["Co", "3j", 0.5067, 0.4933, 0], ["Co", "3k", 0.8321, 0.1679, 0.5], ["Ni", "1a", 0, 0, 0], ["Rh", "1d", "1/3", "2/3", 0.5]], "relaxed_in": "r²SCAN", "starting_structure": "a calculated one from the Alexandria database"}, "values": {"magnetic_order": "ferromagnetic", "kind_of_order_is_decided_in_this_method": true, "net_moment_μB_per_formula_unit": 12.36, "magnetisation_T": 1.61, "site_moments_μB": {"Co1": 1.97, "Co2": 1.97, "Ni": 0.76, "Rh": 0.72}, "spin_polarisation_at_fermi_level_percent": -68, "list_of_orders": [{"order": "parallel spins", "energy_meV_per_magnetic_atom": 0}, {"order": "spins opposed in none of the Co1–Co1 pairs at 2.43 Å, half of the Co1–Co2 pairs at 2.47 Å and half of the Co2–Ni pairs at 2.50 Å (0.5 μB on Ni and 0.3 μB on Rh)", "energy_meV_per_magnetic_atom": 184}, {"order": "spins opposed in 2/3 of the Co1–Co1 pairs at 2.43 Å and 1/3 of the Co1–Co2 pairs at 2.47 Å (0.1 μB on Ni and 0.1 μB on Rh)", "energy_meV_per_magnetic_atom": 279}]}, "ground_state": {"method": "r²SCAN", "program": "dft", "energy_above_hull_meV_per_atom": 31}, "notes_on_the_results": {"notes": ["By their coarse meshes of k-points, the list's energies can be several meV off.", "The polarisation is averaged over about 0.1 eV, and is negative since it favours the minority spin.", "This is the lowest state found from 16 collinear starts. The list's distances and energies, per Co or Ni atom, are from rougher runs with fewer k-points, on the structure relaxed from parallel spins. With the two compared states relaxed and with the full k-points, the best other state lies 153 meV per Co or Ni atom higher. The list leaves out further states, from +296 up.", "The ground state leaves out spin–orbit coupling, which is strong on Rh, and can change or remove the moments, and with them the order and any gap."]}}